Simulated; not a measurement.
{"formula": "K6Pd3Br4Cl8", "space_group": "Amm2", "property": "Bader charges", "method": {"name": "r²SCAN+rVV10, with Bader's analysis of the density", "program": "our DFT code", "known_error": "In our tests on over 100 crystals, our DFT code's and VASP's mean charges of an element differed by 0.01 e in the median, and by about 0.3 e at most, in perchlorates, where our DFT code's match a calculation with all the electrons."}, "notes": ["A Bader charge is not an oxidation state: in a salt it's usually smaller, and in an alloy it also counts how the atoms share the space.", "Our own script averages the atoms' charges, and gives any maximum of the density on a bond between two like atoms of a non-metal or metalloid to those atoms.", "The remaining notes are on the crystal's structure and ground state.", "In our tests on compounds of Rh, Ir, Pd, Pt or Au with oxygen or a halogen, the gap in r²SCAN+rVV10 was typically 30 to 50% narrower than HSE06's, which may itself be too wide."], "values": {"mean_charges_e": {"K": 0.86, "Pd": 0.57, "Br": -0.51, "Cl": -0.6}, "mean_basin_volumes_Å3": {"K": 20.5, "Pd": 21.7, "Br": 36.8, "Cl": 30.8}}, "structure": {"cell": {"a": 4.079, "b": 31.262, "c": 9.664}, "sites": [["K", "4d", 0, 0.084, 0.001], ["K", "4d", 0, 0.0862, 0.5], ["K", "4d", 0, 0.2452, 0.4931], ["Pd", "2b", 0.5, 0, 0.2514], ["Pd", "4e", 0.5, 0.1675, 0.7482], ["Br", "2b", 0.5, 0, -0.003], ["Br", "2b", 0.5, 0, 0.5051], ["Br", "4e", 0.5, 0.1686, 1.0006], ["Cl", "4e", 0.5, 0.0742, 0.2512], ["Cl", "4e", 0.5, 0.0935, 0.7508], ["Cl", "4e", 0.5, 0.1663, 0.5065], ["Cl", "4e", 0.5, 0.2415, 0.745]], "relaxed_in": "r²SCAN+rVV10", "starting_structure": "a calculated one from the Materials Project"}, "ground_state": {"method": "r²SCAN+rVV10", "program": "our DFT code", "energy_above_hull_meV_per_atom": 1, "magnetic_order": "none"}, "notes_on_the_results": {"notes": ["The basins leave out 6% of the cell, where the density is under 0.001 electrons per bohr³."]}, "run_times": {"this_property": ["Our DFT code, r²SCAN+rVV10 single point with Bader charges (21 atoms, 64 k-points): 36 s on 16 vCPUs (Intel Xeon)."]}}